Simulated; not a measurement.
{"formula": "Nb8Mo", "space_group": "I4/mmm", "property": "orbital make-up of the electronic states", "method": {"name": "r²SCAN, with Löwdin's projections of the states", "program": "our DFT code", "known_error": "In our tests on 61 crystals, our DFT code and VASP agreed within 0.05 eV on a centre and 1 point on a share nine times in ten, but another choice of orbitals often changes a share by 10 to 60% of itself, and typically moves a centre by 0.1 eV, or by 0.3 for an early metal's d and 0.7 for a metal's p."}, "notes": ["Our DFT code projects the states on free atoms' orbitals, made orthogonal by Löwdin's method, and our own script averages over energy, so counts and shares are approximate.", "A shell's centre is the mean energy of the middle 80% of its filled states, over all its element's atoms, and its marks are the means around their 10% and 90% points. Its count includes its share of the bonds, so a formally empty shell has one too.", "Energies are from the Fermi level, and states are counted down to −17 eV. A shell may have gaps between its marks, so its centre is a mean and needn't be a level. Weight in a distant band can pull a mark far out, and the centre too.", "Densities of states are of both spins, and are converged to about 5%, except beside narrow peaks and in dips. Those at the Fermi level are averaged over about 0.1 eV, so beside a steep edge they take in its tail.", "The rest of the states lies in shells that aren't named, such as most elements' outer s, or in no orbital, as between the atoms. Most metals' empty p shells aren't projected on, so their neighbours' counts and shares take in part of that weight."], "structure": {"cell": {"a": 9.872, "c": 3.275}, "sites": [["Nb", "8h", 0.3372, 0.3372, 0], ["Nb", "8i", 0.3335, 0, 0], ["Mo", "2a", 0, 0, 0]], "relaxed_in": "r²SCAN", "starting_structure": "a calculated one from the Alexandria database"}, "values": {"filled_shells": {"Nb 4d": {"electrons_per_atom": 4.2, "centre_eV": -1.7, "lower_mark_eV": -3.3, "upper_mark_eV": -0.3}, "Mo 4d": {"electrons_per_atom": 5.3, "centre_eV": -1.91, "lower_mark_eV": -3.4, "upper_mark_eV": -0.4}}, "states_at_the_fermi_level_per_eV_per_atom": 1.24, "mean_states_per_eV_per_atom_in_ranges_from_the_fermi_level": {"−1.5 to 0 eV": 1.41, "−0.3 to 0 eV": 1.56, "0 to 0.3 eV": 1.05, "0 to 1.5 eV": 0.6}, "shares_at_the_fermi_level_percent": {"Nb 4d": 79, "Mo 4d": 7, "the rest": 14}, "states_at_the_fermi_level_per_eV_per_atom_of_its_element": {"Nb 4d": 1.11, "Mo 4d": 0.81}}, "ground_state": {"method": "r²SCAN", "program": "our DFT code", "energy_above_hull_meV_per_atom": 6, "magnetic_order": "none"}, "notes_on_the_results": {"notes": ["Within 1.5 eV of the Fermi level the density of states, per eV and atom and averaged over about 0.1 eV, is highest (1.79) at −0.30 eV. It stays above half of that from −1.93 to +0.23 eV. Within 1.5 eV of the Fermi level it is lowest (0.41) at +0.80 eV."]}, "run_times": {"this_property": ["Our DFT code, r²SCAN single point with density of states (9 atoms, 11×11×11 k-mesh, 21×21×21 k-mesh for the density of states): 39 s on 16 vCPUs (AMD EPYC)."]}}